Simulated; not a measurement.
{"formula": "Sc2CrIr5B2", "space_group": "P4/mbm", "property": "Bader charges", "method": {"name": "r²SCAN, with Bader's analysis of the density", "program": "our DFT code", "known_error": "In our tests on over 100 crystals, our DFT code's and VASP's mean charges of an element differed by 0.01 e in the median, and by about 0.3 e at most, in perchlorates, where our DFT code's match a calculation with all the electrons."}, "notes": ["Sites are numbered by element in the order of the structure's list, and are given only where an element's atoms differ by 0.05 e or more.", "A Bader charge is not an oxidation state: in a salt it's usually smaller, and in an alloy it also counts how the atoms share the space.", "Our own script averages the atoms' charges, and gives any maximum of the density on a bond between two like atoms of a non-metal or metalloid to those atoms.", "Electrons between the atoms, as in an electride, count as an atom's unless the density has a maximum there.", "The values leave out spin–orbit coupling.", "The remaining notes are on the crystal's structure and ground state.", "r²SCAN can give a metal moments that are too large, or that the real one lacks, and can choose the wrong order."], "caution": "The crystal's structure or ground state is in some doubt; see the notes after the results.", "values": {"mean_charges_e": {"Sc": 1.69, "Cr": 1.02, "Ir": -0.91, "B": 0.07}, "charges_of_unlike_sites_e": {"Ir1": -0.72, "Ir2": -0.95}, "mean_basin_volumes_Å3": {"Sc": 9.4, "Cr": 9.7, "Ir": 18.5, "B": 6.5}}, "structure": {"cell": {"a": 9.386, "c": 3.042}, "sites": [["Sc", "4g", 0.1767, 0.6767, 0], ["Cr", "2a", 0, 0, 0], ["Ir", "2c", 0, 0.5, 0.5], ["Ir", "8j", 0.0705, 0.218, 0.5], ["B", "4g", 0.377, 0.877, 0]], "relaxed_in": "r²SCAN", "starting_structure": "a calculated one from the Materials Cloud three-dimensional crystals database, as copied in the data set Massive Atomic Diversity"}, "ground_state": {"method": "r²SCAN", "program": "our DFT code", "energy_above_hull_meV_per_atom": 0, "magnetic_order": "antiferromagnetic"}, "notes_on_the_results": {"notes": ["The remaining notes are on the crystal's structure and ground state.", "A non-collinear magnetic order, of which none was calculated, is likely to be lower.", "In its magnetic order, a distortion shifts atoms by up to 0.02 Å, which is averaged out in the structure that is given."]}, "run_times": {"this_property": ["Our DFT code, r²SCAN single point with Bader charges (80 atoms, 96 k-points, spin-polarised): 8.0 min on 16 vCPUs (AMD EPYC)."]}}